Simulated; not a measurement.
{"formula": "Ga3AlO6", "space_group": "P-1", "property": "lattice thermal conductivity", "of": {"temperature_K": 300}, "method": {"name": "the phonons' Boltzmann equation with three-phonon, four-phonon and isotope scattering, and wave-like tunnelling between branches, on forces from r²SCAN", "program": "The DFT code, phono3py 4.13 and FourPhonon 1.3, with our own scripts for the force constants", "known_error": "In our test of r²SCAN near 300 K on 44 crystals that are bonded in three dimensions, it lay typically 13% above single crystals' measured values and 50% above polycrystals', and one in ten was off by a factor of 2."}, "notes": ["The conductivity is the ordered model's. Scattering by disorder is left out, so the disordered alloy's may be several times lower, above all where it mixes unlike masses.", "The conductivity is a mean over directions, for the perfect lattice as it is at 0 K, whether or not that survives to this temperature.", "The force constants were fitted to the forces in 142 randomly displaced supercells, with Born charges found by perturbation theory with r²SCAN.", "The strongest bonds set the cubic forces' share, which says little of a loosely held atom.", "The carriers' medians are weighted by the heat that each mode carries, and that of the free path needn't be the product of the other two. These medians follow whichever modes still carry the heat, so more scattering can raise them.", "Branches are counted from the lowest at each wavevector.", "The phonons' mesh has 343 wavevectors, and a listed mode's share of the heat is that of all its equivalent wavevectors together. The modes nearest Γ also stand for the longer waves that the mesh misses, so their shares, and those of the lowest frequencies, depend on the mesh.", "Tunnelling between branches is in the conductivity, and is left out of the shares of the heat and of the medians. Tunnelling isn't calculated again for any figure in grains, with one isotope or without four-phonon scattering.", "The grains' walls are taken to scatter every phonon.", "Wavevectors q are in the reciprocal axes of the conventional cell.", "The remaining notes are on the crystal's structure and ground state.", "The gap in r²SCAN is typically 20 to 30% too narrow, by our tests."], "structure": {"cell": {"a": 6.001, "b": 6.244, "c": 6.498, "alpha": 71.31, "beta": 62.51, "gamma": 76.06}, "sites": [["Ga", "2i", 0.0764, 0.3186, 0.1892], ["Ga", "2i", 0.1054, 0.1787, 0.7049], ["Ga", "2i", 0.401, 0.8149, 0.2957], ["Al", "2i", 0.4206, 0.6808, 0.8207], ["O", "2i", 0.0618, 0.6551, 0.0613], ["O", "2i", 0.1294, 0.9929, 0.248], ["O", "2i", 0.2335, 0.3286, 0.3884], ["O", "2i", 0.2851, 0.6709, 0.6145], ["O", "2i", 0.3706, 0.998, 0.7633], ["O", "2i", 0.4497, 0.352, 0.9365]], "relaxed_in": "r²SCAN", "starting_structure": "an ordered model of a disordered alloy, made by putting other elements into a structure from the Materials Project or the Crystallography Open Database and relaxing it with the learned potential PET-OMat"}, "values": {"conductivity_W_per_m_K": 16, "conductivity_by_axis_W_per_m_K": {"a": 17, "b": 14, "c": 17}, "principal_conductivities_W_per_m_K": [13, 16, 18], "isotopically_pure_conductivity_W_per_m_K": 16, "conductivity_in_100_nm_grains_W_per_m_K": 8.0, "lattice_thermal_diffusivity_mm2_per_s": 5.5, "isochoric_heat_capacity_MJ_per_m3_K": 2.89, "heat_carriers": {"median_free_path_nm": 100, "median_speed_km_per_s": 4.1, "median_lifetime_ps": 20, "percent_of_heat_capacity_that_carries_half_the_heat": 0.5}, "frequency_below_which_heat_is_carried_cm-1": {"50%": 74, "90%": 175}, "percent_of_heat_by_frequency_cm-1": {"0 to 50": 24, "50 to 100": 45, "100 to 150": 17, "150 to 200": 5, "200 to 250": 3, "250 to 300": 2, "over 300": 3}, "percent_of_heat_by_branch": {"1": 27, "2": 32, "3": 23, "4": 3, "5": 2, "6": 1, "7 to 60": 13}, "modes_that_carry_the_most_heat": [{"branch": 3, "at": "q = (0, 0, 1/7)", "equivalent_wavevectors": 2, "frequency_cm-1": 70, "speed_km_per_s": 7.8, "lifetime_ps": 49, "percent_of_heat": 4.0}, {"branch": 1, "at": "q = (0, 1/7, 0)", "equivalent_wavevectors": 2, "frequency_cm-1": 34, "speed_km_per_s": 4.1, "lifetime_ps": 150, "percent_of_heat": 3.5}, {"branch": 2, "at": "q = (0, 0, 1/7)", "equivalent_wavevectors": 2, "frequency_cm-1": 33, "speed_km_per_s": 4.0, "lifetime_ps": 140, "percent_of_heat": 3.2}, {"branch": 3, "at": "q = (0, 1/7, 0)", "equivalent_wavevectors": 2, "frequency_cm-1": 54, "speed_km_per_s": 6.6, "lifetime_ps": 43, "percent_of_heat": 2.5}, {"branch": 1, "at": "q = (1/7, 0, 0)", "equivalent_wavevectors": 2, "frequency_cm-1": 38, "speed_km_per_s": 5.3, "lifetime_ps": 60, "percent_of_heat": 2.4}, {"branch": 1, "at": "q = (1/7, 0, 1/7)", "equivalent_wavevectors": 2, "frequency_cm-1": 36, "speed_km_per_s": 4.1, "lifetime_ps": 98, "percent_of_heat": 2.4}, {"branch": 2, "at": "q = (0, 1/7, 0)", "equivalent_wavevectors": 2, "frequency_cm-1": 37, "speed_km_per_s": 4.4, "lifetime_ps": 88, "percent_of_heat": 2.3}, {"branch": 3, "at": "q = (0, 1/7, 1/7)", "equivalent_wavevectors": 2, "frequency_cm-1": 76, "speed_km_per_s": 7.0, "lifetime_ps": 36, "percent_of_heat": 2.3}], "heat_capacity_weighted_anharmonic_linewidth_percent_of_frequency": 1.1, "cubic_forces_at_classical_thermal_displacements_percent_of_harmonic": 14, "four_phonon_percent_of_heat_carrying_phonons_scattering": 3, "tunnelling_percent_of_conductivity": 3}, "ground_state": {"method": "r²SCAN", "program": "dft", "energy_above_hull_meV_per_atom": 3, "magnetic_order": "none"}, "notes_on_the_results": {"notes": ["The direction of the lowest principal value lies 18° from the normal to a and c.", "The conductivity would be 3% higher without four-phonon scattering, and unchanged in the relaxation-time approximation.", "Our own correction for the longest sound waves, which phono3py's mesh samples poorly, gives 18% of the conductivity.", "A separate calculation of its harmonic spectrum, by frozen waves, found no imaginary mode at its own wavevectors."]}, "run_times": {"this_property": ["Drawing of randomly displaced supercells: 5 s on 4 vCPUs (Intel Xeon).", "r²SCAN single point, 135 runs: from 8 s (60 atoms, 4 k-points) to 1.8 min (100 atoms, 4 k-points) on 4 vCPUs, summing to 62 min.", "r²SCAN single point, 11 runs: from 7 s (60 atoms, 2×2×2 k-mesh) to 17 s (100 atoms, 2×2×2 k-mesh) on 16 vCPUs, summing to 2.0 min.", "r²SCAN DFPT permittivity and Born charges with their ground state (20 atoms, 48 k-points, 48-point k-mesh for the density and further k-points of its own for the field's response): 1.7 min on 4 vCPUs (Intel Xeon Platinum 8259CL).", "phono3py and FourPhonon, phonon Boltzmann transport with three-phonon scattering and randomly sampled four-phonon processes, after a fit of force constants to given forces (20 atoms, 343 three-phonon q-points): 13 min on 16 vCPUs (Intel Xeon).", "Together these used 8.3 vCPU-hours."]}}